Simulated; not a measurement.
{"property": "adsorption energy", "adsorbate": "Ru(EtCp)(dmpd)", "adsorbate_name": "(2,4-dimethylpentadienyl)(ethylcyclopentadienyl)ruthenium", "adsorbate_formula": "C14H20Ru", "surface": "bare monoclinic WO₃(001)", "series": ["Adsorption of compounds of Ru on bare monoclinic WO₃(001), changing the ligands", "Adsorption of Ru(EtCp)(dmpd) on bare oxides, changing the oxide"], "definition": "The energy of the slab with one adsorbate, less those of the relaxed clean slab and the free adsorbate, so that a negative one means binding. It has no zero-point, thermal or spin–orbit term.", "method": "Plane-wave PAW DFT, with a dipole correction and Gaussian smearing of 0.01 eV, extrapolated to none. r²SCAN+rVV10 relaxed the slabs at a cutoff of 570 eV with a shifted 2×2 mesh. rev-vdW-DF2, RPBE-D3 and HSE06-D3 are self-consistent single points on those structures, at 510 eV. D3 is the dftd3 library's, with zero damping for RPBE and Becke–Johnson damping for HSE06. The free adsorbate is in a box, at Γ, relaxed from a conformer that the learned potential OrbMol chose. The DFT code's cutoffs are the middle of a smooth edge, and its single points have its search for lower electronic states. Its runs with the adsorbate are spin-polarised, with a free moment. This state may have a partly filled band, so it and the clean slab also had single points with a shifted 4×4 mesh. Those lower its energy in r²SCAN+rVV10 by 0.21 eV (16% of the first value), and give the values here. The structures were relaxed on the first mesh, from which the levels, moments and other properties come too. The lowest few structures were ranked again on the denser mesh, which gives the other relaxed structures' energies.", "slab": "The slab was cut from the bulk crystal, with 4 layers of octahedra, of which the lowest 2 are held. Half of the outer W keep their upright O. Its back is bare and relaxed. Its cell has 96 O and 32 W, and one adsorbate on one side, which is 0.92 per nm².", "search": "The learned potential PET-MAD with D3 and another learned potential proposed poses from 240 starts and 48 further moves. DFT took a few steps in 14 trials, and went on to relax 5. The search was for the whole molecule, and didn't look for its reactions, whose products may lie much lower. A further search with PET-MAD, from 80 more starts, let the molecule's ligands slip on its metal, and DFT's trials include its best whole poses. Starts were put in contact, so a barrier may lie between the gas and a structure here.", "known_errors": "Against 25 measured energies of small molecules on bare MgO, TiO₂ and ZnO, r²SCAN+rVV10 passed our check. It missed them by 0.12 eV on average (20% of their mean), always binding too strongly, and changes between like cases by 0.08 eV (23%). The other methods' errors in the energies were 9% in rev-vdW-DF2, 17% in RPBE-D3, 24% in HSE06-D3 and 19% in ωB97M-V. None of those adsorbates had Ru, so this case counts as unchecked. In 76 adsorptions of molecules on silicon and, less often, its oxide and nitride, mostly weak ones, the mean differences from our values corrected to CCSD(T) were 8% (0.05 eV) for r²SCAN+rVV10, 10% for rev-vdW-DF2, 12% for ωB97M-V, 15% for RPBE-D3 and 17% for HSE06-D3. In 70 random cases, two searches that were at least as thorough as this one differed by over 0.05 eV in five (by up to 1.2 eV, or about 50%), and in a sixth only one of them found a minimum with the molecule whole. So a lower structure is missed in a few per cent or more. In 25 cases, 1.3 to 2 times the area moved the energy by 0.02 eV on average (1%), and 0.19 at most. In 27 cases on nine crystalline faces, a slab half as thick again moved it by 0.01 eV on average (1%) and 0.08 at most, but on rutile TiO₂(110) the thickness moved it by up to 0.3 eV (12%).", "notes": ["The crystal's relaxed lattice is up to 2.5% from the measured one (Acta Cryst. B 25, 1420), and the slab's W planes lie 3 to 4% further apart than in that relaxed crystal."], "doubts": ["Some of these results are doubtful; see the notes after them."], "adsorption_energy_eV": {"r²SCAN+rVV10": -1.49, "rev-vdW-DF2": -1.3, "RPBE-D3": -1.55, "HSE06-D3": null}, "why_null": {"HSE06-D3": "It was run only on the first mesh, which is too coarse for this state."}, "agreement": "The 3 functionals agree on the sign. They span 0.25 eV, or 17% of r²SCAN+rVV10's value.", "energy_from_the_free_adsorbate_on_the_first_mesh_which_is_too_coarse_eV": {"r²SCAN+rVV10": -1.28, "rev-vdW-DF2": -1.08, "RPBE-D3": -1.34, "HSE06-D3": -1.23}, "log10_of_the_desorption_rate_per_s": {"about": "Only an estimate, which takes the binding energy for the barrier. Its prefactor of 1e16 per second is assumed, and could be off by two or three powers of ten. Each 0.1 eV of error in the energy is about another, and r²SCAN+rVV10 mostly binds too strongly, so the true rate is probably higher, and may lie outside the range. A reaction may come first.", "150 °C": {"r²SCAN+rVV10": -2, "range_over_the_functionals": [-2, 1]}, "300 °C": {"r²SCAN+rVV10": 3, "range_over_the_functionals": [2, 5]}}, "in_r²SCAN+rVV10": {"geometry": {"about": "A bond here is a distance within 0.4 Å of the sum of two covalent radii, or 0.3 Å with H.", "binding": "No atom of it is within bonding distance of the surface, and it has no ordinary hydrogen bond.", "pair_that_comes_nearest_to_a_bond_ang": {"adsorbate H to surface W": 2.89}, "height_of_its_lowest_C_over_the_outermost_O_ang": 0.99, "its_most_changed_bonds_free_and_adsorbed_ang": {"Ru–C": [[2.153, 2.205], [2.157, 2.204], [2.242, 2.274], [2.185, 2.213]], "C–C": [[1.429, 1.418], [1.436, 1.427], [1.428, 1.419], [1.428, 1.422]]}, "largest_move_in_the_slab_but_for_H_ang": {"O": 0.06}, "shortest_distance_to_its_periodic_images_ang": 3.97}, "parts_of_the_energy_on_the_first_mesh_eV": {"straining_the_slab": 0.05, "straining_the_adsorbate": 0.18, "between_its_periodic_images_without_the_slab": -0.03, "joining_the_two_in_those_shapes": -1.48}, "rVV10's_term_within_the_whole_eV": -0.69, "bader_charges_e": {"net_on_the_adsorbate's_atoms": 0.55}, "dipole_of_the_free_adsorbate_debye": 1.55, "shift_of_the_vacuum_level_on_adsorption_eV": -2.02, "moments_muB": {"free_adsorbate": 0.0, "clean_slab": 0.0, "slab_with_the_adsorbate": 0.0, "of_which_on_the_adsorbate_by_hirshfeld": 0.54, "largest_on_an_atom_of_the_slab": {"W": -0.07}}, "structure": {"about": "In Å, from the slab's nearest atom, with z along the outward normal.", "cell_ang": [[10.416, 0.0, 0.0], [-0.042, 10.416, 0.0], [0.0, 0.0, 40.0]], "adsorbate": ["Ru -1.97 0.95 3.32", "C -0.64 1.92 4.78", "C 0.07 1.94 3.54", "C 0.60 3.15 2.84", "C 1.19 2.89 1.47", "C 0.24 0.58 3.14", "C -0.32 -0.26 4.15", "C -0.86 0.57 5.18", "H -0.93 2.80 5.34", "H -0.19 3.91 2.78", "H 1.37 3.59 3.49", "H 0.45 2.46 0.80", "H 2.03 2.20 1.52", "H 1.53 3.83 1.02", "H 0.69 0.24 2.22", "H -0.34 -1.34 4.13", "H -1.34 0.24 6.08", "C -3.58 2.40 3.16", "C -3.10 2.14 1.85", "C -2.55 3.28 1.03", "C -2.93 0.82 1.33", "C -3.11 -0.41 2.01", "C -2.58 -1.66 1.35", "C -3.61 -0.47 3.34", "H -3.45 3.42 3.51", "H -4.46 1.91 3.55", "H -2.18 4.09 1.66", "H -3.37 3.70 0.44", "H -1.73 2.96 0.38", "H -2.43 0.76 0.38", "H -1.77 -1.44 0.66", "H -3.41 -2.13 0.81", "H -2.23 -2.38 2.09", "H -4.49 0.07 3.63", "H -3.49 -1.43 3.85"], "nearest_atoms_of_the_slab": ["O 0.00 0.00 0.00", "O -1.49 1.54 -1.74", "O -5.25 5.22 0.05", "O 1.18 1.80 -1.69", "O -3.82 4.36 -2.13", "O -0.36 5.57 0.07", "O -1.24 4.11 -2.11", "O 1.38 4.38 -1.72", "O -4.02 -3.40 -1.66", "O -4.06 1.84 -1.69", "O -3.81 -0.83 -1.72", "W -2.64 2.89 -2.36", "O -1.26 -1.07 -2.19", "O -5.60 0.34 0.04", "W 0.00 0.31 -1.67", "W -2.72 -2.22 -2.37", "W -5.25 5.53 -1.61", "W -5.31 0.39 -1.63", "O -1.50 -3.64 -2.11", "W -0.11 5.60 -1.61", "W 2.47 3.00 -2.37"]}}, "orbital_levels_from_the_vacuum_eV": {"about": "A thin slab's edges differ from a thick crystal's, and may be those of either face. An empty level within 1.2 eV of the vacuum is left out.", "r²SCAN+rVV10": {"clean_slab_over_the_whole_zone": {"highest_filled": -8.24, "lowest_empty": -6.9}, "free_adsorbate": {"highest_filled": -4.58}, "clean_slab_on_the_mesh": {"highest_filled": -8.37, "lowest_empty": -6.31}, "with_the_adsorbate_on_the_mesh": {"highest_filled": -4.35, "lowest_empty": -4.34, "shares_of_those_on_the_adsorbate": [0.42, 0.58]}}, "HSE06": {"clean_slab_over_the_whole_zone": {"highest_filled": -8.99, "lowest_empty": -6.78}, "free_adsorbate": {"highest_filled": -5.25}, "clean_slab_on_the_mesh": {"highest_filled": -9.12, "lowest_empty": -6.17}, "with_the_adsorbate_on_the_mesh": {"highest_filled": -4.29, "lowest_empty": -4.27, "shares_of_those_on_the_adsorbate": [0.46, 0.62]}}}, "notes_on_the_results": {"doubts": ["In RPBE, the slab with the adsorbate ended with another spin than that in which it was relaxed.", "In HSE06, the DFT code gave the warning gap_may_close for the slab with the adsorbate.", "With the adsorbate the slab has little or no gap in r²SCAN+rVV10, so the energy may depend more than usual on the cell, the mesh and the functional."]}, "runs_below": "They are those on the slab with its adsorbate, and any that ran out of memory. The references' had like inputs, and are left out with their warnings. The first steps were stopped after six on purpose, which the DFT code can call a failure.", "run_times": ["run in the DFT code that needed more memory: 68 s on 8 vCPUs (AMD EPYC).", "relaxations with a learned potential, and not DFT (163 atoms): 57 s on one shared H100.", "search for poses with the learned potential PET-MAD-S 1.6.0 and D3, 2 runs (163 atoms): 2,062 to 2,589 s each on 16 vCPUs (AMD EPYC, Intel Xeon).", "r²SCAN+rVV10 first steps from several poses in the DFT code, 4 runs (163 atoms): 755 to 2,301 s each on 8 vCPUs (AMD EPYC, Intel Xeon).", "r²SCAN+rVV10 relaxation, 6 runs (163 atoms): 539 to 2,853 s each on 8 vCPUs (AMD EPYC, Intel Xeon).", "r²SCAN+rVV10 single point, 4 runs (163 atoms): 670 to 1,658 s each on 16 vCPUs (AMD EPYC, Intel Xeon).", "r²SCAN+rVV10 relaxation, 2 runs (163 atoms): 807 to 2,066 s each on 16 vCPUs (AMD EPYC, Intel Xeon).", "rev-vdW-DF2 and RPBE single points (163 atoms): 760 s on 16 vCPUs (Intel Xeon).", "run in the DFT code that needed more memory: 4,104 s on 32 vCPUs (Intel Xeon).", "HSE06 single point (163 atoms): 4,369 s on 60 vCPUs (AMD EPYC).", "run in the DFT code that needed more memory: 2,785 s on 16 vCPUs (Intel Xeon).", "r²SCAN+rVV10 single point, 2 runs (163 atoms): 1,880 to 3,287 s each on 60 vCPUs (Intel Xeon).", "rev-vdW-DF2 single point (163 atoms): 1,724 s on 60 vCPUs (Intel Xeon).", "RPBE single point (163 atoms): 847 s on 60 vCPUs (Intel Xeon)."]}